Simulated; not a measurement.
{"material": "Sb(0001) on MoSi-ended Mo₃Si(001) (A15 structure)", "family": "metal films on silicides and a germanide", "design": {"metal": "Sb(0001)", "substrate": "Mo3Si(001):MoSi"}, "interface": "Sb(0001) on MoSi-ended Mo₃Si(001) (A15 structure)", "metal_structure": "α-arsenic", "model": "A clean film on a clean face, at 0 K. It is strained to a common cell with at least six of its atoms to a layer, and never to a smaller one or a multiple of that, even where the two lattices match, so it usually meets the face at many different sites. The work of adhesion is the work to part them, or twice the metal's surface energy if that is less. The contact angle follows from it by the Young–Dupré equation.", "method": "r²SCAN+rVV10 with PAW at 450 eV, in the DFT code. The learned potential PET-MAD searched for the face's reconstruction and the film's placing, and DFT relaxed the lowest that it found, with the ceramic's lower half held and the film's outer layers rigid. There is no dipole correction. Each material's crystal and surface energy, and an insulator's band edges, were calculated once beforehand, and aren't among this design's timed runs.", "check_against_measurements": {"summary": "No measurement of wetting was found for these crystals, so the values are unchecked. On insulating oxides and halides, the same method's changes were 0.73 J/m² off, against 0.84 for predicting none.", "properties": {}}, "warnings": ["This face's ending names its highest atoms, or an ionic crystal's highest cation, which needn't make up its whole outer plane.", "To fit the cell, the film is strained by over 7% in one direction, far more than a thick film would hold. The work to part is that strained film's, while the metal's surface energy, which sets the contact angle and caps the work of adhesion, is the unstrained one."], "work_of_adhesion_J_per_m2": 0.6, "work_to_part_J_per_m2": 1.36, "work_to_part_before_sides_relax_J_per_m2": 1.62, "work_to_part_by_PET_MAD_J_per_m2": 1.09, "given_back_as_sides_relax_J_per_m2": {"film": 0.17, "ceramic": 0.09}, "contact_angle_degrees": 0, "metal_surface_energy_J_per_m2": 0.3, "ceramic_surface_energy_mean_of_both_faces_J_per_m2": 3.13, "first_layer_above_highest_ceramic_atom_angstrom": 2.41, "first_layer_to_nearest_ceramic_atom": {"Sb–Mo": {"least_angstrom": 2.73, "mean_angstrom": 2.83, "film_atoms": 6, "film_atoms_near_the_least": 6, "near_means_within_angstrom": 0.35}, "Sb–Si": {"least_angstrom": 2.95, "mean_angstrom": 3.29, "film_atoms": 6, "film_atoms_near_the_least": 3, "near_means_within_angstrom": 0.35}}, "in_the_top_angstrom_of_a_cell_of_the_bare_face": "1 Si and 2 Mo", "area_angstrom2": 95.0, "film_principal_strains": [0.0618, -0.0804], "angle_as_laid_between_film_shortest_in_plane_bond_and_face_shortest_repeat_degrees": 11.3, "k_mesh": [4, 2, 1], "crystals": ["Mo₃Si is indexed in Pm-3n, with a = 4.874 Å, as DFT relaxed it. It started from the Crystallography Open Database's entry 1539541, which PET-MAD relaxed first.", "Sb is indexed in R-3m, with a = 4.328 Å, c = 11.344 Å, as DFT relaxed it. It started from the Crystallography Open Database's entry 9009655, which PET-MAD relaxed first."], "structure_relaxed_by_PET_MAD": {"cell_angstrom": [[4.874, 4.874, 0.0], [-9.748, 9.748, 0.0], [0.0, 0.0, 30.918]], "elements": ["Mo", "Mo", "Mo", "Mo", "Mo", "Mo", "Mo", "Mo", "Si", "Si", "Si", "Si", "Mo", "Mo", "Mo", "Mo", "Mo", "Mo", "Mo", "Mo", "Mo", "Mo", "Mo", "Mo", "Si", "Si", "Si", "Si", "Mo", "Mo", "Mo", "Mo", "Mo", "Mo", "Mo", "Mo", "Mo", "Mo", "Mo", "Mo", "Si", "Si", "Si", "Si", "Mo", "Mo", "Mo", "Mo", "Mo", "Mo", "Mo", "Mo", "Mo", "Mo", "Mo", "Mo", "Si", "Si", "Si", "Si", "Mo", "Mo", "Mo", "Mo", "Sb", "Sb", "Sb", "Sb", "Sb", "Sb", "Sb", "Sb", "Sb", "Sb", "Sb", "Sb", "Sb", "Sb", "Sb", "Sb", "Sb", "Sb", "Sb", "Sb", "Sb", "Sb", "Sb", "Sb", "Sb", "Sb", "Sb", "Sb", "Sb", "Sb", "Sb", "Sb", "Sb", "Sb", "Sb", "Sb"], "positions_angstrom": [[-3.662, 4.866, 13.752], [-3.632, 9.762, 13.801], [-8.526, 9.776, 13.788], [1.224, 4.898, 13.748], [-1.231, 4.874, 13.784], [-1.229, 9.724, 13.755], [-6.104, 9.726, 13.847], [3.638, 4.89, 13.809], [2.42, 7.322, 13.775], [-2.442, 7.287, 13.776], [-2.433, 12.167, 13.76], [2.39, 2.464, 13.764], [-0.013, 7.306, 12.799], [-4.866, 7.316, 12.816], [-4.882, 12.191, 12.831], [-0.027, 2.437, 12.814], [2.445, 6.088, 11.426], [-2.436, 6.086, 11.421], [-2.45, 10.962, 11.42], [-7.324, 10.962, 11.439], [-2.44, 3.656, 11.423], [-2.448, 8.527, 11.429], [-7.306, 8.529, 11.436], [2.442, 3.654, 11.423], [-4.883, 4.878, 11.414], [-4.885, 9.755, 11.469], [-0.006, -0.004, 11.454], [-0.004, 4.871, 11.424], [-0.0, 7.309, 10.319], [-4.878, 7.317, 10.33], [-4.875, 12.184, 10.334], [0.005, 2.432, 10.328], [-3.656, 4.874, 9.016], [-3.656, 9.748, 9.016], [-8.53, 9.748, 9.016], [1.218, 4.874, 9.016], [-1.218, 4.874, 9.016], [-1.218, 9.748, 9.016], [-6.093, 9.748, 9.016], [3.656, 4.874, 9.016], [-2.437, 2.437, 9.016], [-2.437, 7.311, 9.016], [-7.311, 7.311, 9.016], [2.437, 2.437, 9.016], [-0.0, 7.311, 7.788], [-4.874, 7.311, 7.788], [-4.874, 12.185, 7.788], [-0.0, 2.437, 7.788], [2.437, 6.087, 6.641], [-2.437, 6.087, 6.641], [-2.437, 10.961, 6.641], [-7.311, 10.961, 6.641], [-2.437, 3.661, 6.641], [-2.437, 8.535, 6.641], [-7.311, 8.535, 6.641], [2.437, 3.661, 6.641], [-0.0, 9.748, 6.46], [-4.874, 9.748, 6.46], [-4.874, 14.622, 6.46], [-0.0, 4.874, 6.46], [0.002, 7.31, 5.5], [-4.873, 7.31, 5.5], [-4.873, 12.185, 5.5], [0.002, 2.436, 5.5], [-0.861, 13.034, 16.197], [3.177, 13.86, 16.368], [-4.295, 15.873, 16.246], [-0.116, 16.803, 15.784], [-7.482, 19.423, 16.353], [-3.491, 20.072, 16.413], [2.139, 16.216, 17.68], [1.428, 12.079, 17.797], [-1.143, 19.083, 17.79], [-1.802, 15.298, 17.786], [-4.277, 22.482, 17.897], [-5.162, 18.245, 17.833], [0.306, 14.201, 20.126], [-0.507, 10.139, 20.126], [-2.944, 17.45, 20.126], [-3.756, 13.388, 20.126], [-6.193, 20.699, 20.126], [-7.006, 16.638, 20.126], [-1.319, 12.576, 21.636], [2.742, 13.388, 21.636], [-4.569, 15.825, 21.636], [-0.507, 16.638, 21.636], [-7.818, 19.075, 21.636], [-3.756, 19.887, 21.636], [1.93, 15.825, 23.908], [1.118, 11.764, 23.908], [-1.319, 19.075, 23.908], [-2.132, 15.013, 23.908], [-4.569, 22.324, 23.908], [-5.381, 18.262, 23.908], [0.306, 14.201, 25.418], [-0.507, 10.139, 25.418], [-2.944, 17.45, 25.418], [-3.756, 13.388, 25.418], [-6.193, 20.699, 25.418], [-7.006, 16.638, 25.418]]}, "structure_relaxed_by_DFT": {"cell_angstrom": [[4.874, 4.874, 0.0], [-9.748, 9.748, 0.0], [0.0, 0.0, 30.918]], "elements": ["Mo", "Mo", "Mo", "Mo", "Mo", "Mo", "Mo", "Mo", "Si", "Si", "Si", "Si", "Mo", "Mo", "Mo", "Mo", "Mo", "Mo", "Mo", "Mo", "Mo", "Mo", "Mo", "Mo", "Si", "Si", "Si", "Si", "Mo", "Mo", "Mo", "Mo", "Mo", "Mo", "Mo", "Mo", "Mo", "Mo", "Mo", "Mo", "Si", "Si", "Si", "Si", "Mo", "Mo", "Mo", "Mo", "Mo", "Mo", "Mo", "Mo", "Mo", "Mo", "Mo", "Mo", "Si", "Si", "Si", "Si", "Mo", "Mo", "Mo", "Mo", "Sb", "Sb", "Sb", "Sb", "Sb", "Sb", "Sb", "Sb", "Sb", "Sb", "Sb", "Sb", "Sb", "Sb", "Sb", "Sb", "Sb", "Sb", "Sb", "Sb", "Sb", "Sb", "Sb", "Sb", "Sb", "Sb", "Sb", "Sb", "Sb", "Sb", "Sb", "Sb", "Sb", "Sb", "Sb", "Sb"], "positions_angstrom": [[-3.668, 4.881, 13.742], [-3.632, 9.765, 13.753], [-8.538, 9.814, 13.768], [1.213, 4.912, 13.761], [-1.23, 4.88, 13.794], [-1.213, 9.714, 13.758], [-6.097, 9.726, 13.836], [3.628, 4.898, 13.756], [2.421, 7.325, 13.73], [-2.448, 7.306, 13.73], [-2.436, 12.181, 13.734], [2.394, 2.462, 13.748], [-0.011, 7.307, 12.83], [-4.868, 7.289, 12.848], [-4.88, 12.205, 12.855], [-0.023, 2.471, 12.834], [2.441, 6.097, 11.411], [-2.438, 6.094, 11.41], [-2.452, 10.97, 11.409], [-7.312, 10.975, 11.421], [-2.438, 3.656, 11.41], [-2.444, 8.529, 11.405], [-7.309, 8.532, 11.416], [2.444, 3.656, 11.412], [-4.883, 4.873, 11.402], [-4.888, 9.749, 11.46], [-0.001, 0.013, 11.436], [-0.003, 4.884, 11.415], [0.002, 7.313, 10.344], [-4.875, 7.321, 10.352], [-4.875, 12.186, 10.356], [-0.001, 2.444, 10.348], [-3.656, 4.874, 9.016], [-3.656, 9.748, 9.016], [-8.53, 9.748, 9.016], [1.218, 4.874, 9.016], [-1.218, 4.874, 9.016], [-1.218, 9.748, 9.016], [-6.093, 9.748, 9.016], [3.656, 4.874, 9.016], [-2.437, 2.437, 9.016], [-2.437, 7.311, 9.016], [-7.311, 7.311, 9.016], [2.437, 2.437, 9.016], [-0.0, 7.311, 7.788], [-4.874, 7.311, 7.788], [-4.874, 12.185, 7.788], [-0.0, 2.437, 7.788], [2.437, 6.087, 6.641], [-2.437, 6.087, 6.641], [-2.437, 10.961, 6.641], [-7.311, 10.961, 6.641], [-2.437, 3.661, 6.641], [-2.437, 8.535, 6.641], [-7.311, 8.535, 6.641], [2.437, 3.661, 6.641], [-0.0, 9.748, 6.46], [-4.874, 9.748, 6.46], [-4.874, 14.622, 6.46], [-0.0, 4.874, 6.46], [0.002, 7.31, 5.5], [-4.873, 7.31, 5.5], [-4.873, 12.185, 5.5], [0.002, 2.436, 5.5], [-0.986, 13.001, 16.17], [3.17, 13.861, 16.35], [-4.274, 15.678, 16.314], [-0.196, 16.643, 15.85], [-7.496, 19.398, 16.355], [-3.487, 19.937, 16.452], [2.099, 16.144, 17.699], [1.378, 12.063, 17.706], [-1.162, 19.031, 17.947], [-1.824, 15.219, 17.876], [-4.263, 22.39, 17.884], [-5.117, 18.052, 17.814], [0.304, 14.196, 20.105], [-0.508, 10.134, 20.105], [-2.946, 17.445, 20.105], [-3.758, 13.383, 20.105], [-6.195, 20.694, 20.105], [-7.007, 16.633, 20.105], [-1.321, 12.571, 21.616], [2.741, 13.383, 21.616], [-4.57, 15.82, 21.616], [-0.508, 16.633, 21.616], [-7.82, 19.07, 21.616], [-3.758, 19.882, 21.616], [1.928, 15.82, 23.887], [1.116, 11.758, 23.887], [-1.321, 19.07, 23.887], [-2.133, 15.008, 23.887], [-4.57, 22.319, 23.887], [-5.383, 18.257, 23.887], [0.304, 14.196, 25.397], [-0.508, 10.134, 25.397], [-2.946, 17.445, 25.397], [-3.758, 13.383, 25.397], [-6.195, 20.694, 25.397], [-7.007, 16.633, 25.397]]}, "work_of_adhesion_is_capped": "The calculated work to part is larger than the metal's own work of cohesion, so the work of adhesion is the latter. The work to part is the interface's, and a margin of under about 0.1 J/m² doesn't settle which would break first.", "run_times": ["search of a film's placings with PET-MAD (100 atoms): 97 s on 16 vCPUs (AMD EPYC).", "r²SCAN+rVV10 relaxation of a slab, 5 runs (36 to 100 atoms): 17 to 261 s each on 16 vCPUs (AMD EPYC, Intel Xeon)."]}